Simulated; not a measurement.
{"formula": "Sr4Al6O12S", "space_group": "I-43m", "property": "electronic permittivity and Born charges", "method": {"name": "HSE06 perturbation theory, with the ions held, on the structure from r²SCAN", "program": "dft", "known_error": "In our tests of HSE06 on 19 crystals without moments, the electronic permittivity was typically 2% from the measured one, and at worst 35% too low."}, "notes": ["The indices and the reflectance, at normal incidence, hold well below the gap and above the vibrations, and the polarisability is by Clausius and Mossotti's relation.", "Tensors have x along a and y in the plane of a and b, and a Born tensor is that of the atom at its site's listed position, with a row for each direction of the field.", "The structure's stability wasn't tested in HSE06.", "The remaining notes are on the crystal's structure and ground state.", "The gap in r²SCAN is typically 20 to 30% too narrow, by our tests."], "values": {"electronic_permittivity": 2.59, "refractive_index": 1.61, "principal_refractive_indices": [1.609, 1.609, 1.609], "birefringence": 0.0, "reflectance_below_the_gap": 0.054, "electronic_polarisability_Å3_per_formula_unit": 32.9, "electronic_permittivity_tensor": [[2.59, 0, 0], [0, 2.59, 0], [0, 0, 2.59]], "born_charges_e": [{"site": "Sr", "mean": 2.27, "tensor": [[2.27, -0.03, -0.03], [-0.03, 2.27, -0.03], [-0.03, -0.03, 2.27]]}, {"site": "Al", "mean": 2.48, "tensor": [[2.36, 0, 0], [0, 2.55, -0.01], [0, 0.01, 2.55]]}, {"site": "O", "mean": -1.84, "tensor": [[-1.83, 0.51, 0.01], [0.51, -1.83, 0.01], [0.02, 0.02, -1.85]]}, {"site": "S", "mean": -1.93}]}, "structure": {"cell": {"a": 9.273}, "sites": [["Sr", "8c", 0.1848, 0.1848, 0.1848], ["Al", "12d", 0.25, 0.5, 0], ["O", "24g", 0.1522, 0.1522, 0.4474], ["S", "2a", 0, 0, 0]], "relaxed_in": "r²SCAN", "starting_structure": "a calculated one from the Materials Project"}, "ground_state": {"method": "r²SCAN", "program": "dft", "energy_above_hull_meV_per_atom": 9, "magnetic_order": "none"}, "run_times": {"this_property": ["HSE06 single point (23 atoms, 2×2×2 k-mesh): 11 s on 16 vCPUs (AMD EPYC).", "HSE06 DFPT permittivity and Born charges with their ground state (23 atoms, 2×2×2 k-mesh): 82 s on 16 vCPUs (AMD EPYC).", "Together these used 25 vCPU-minutes."]}}